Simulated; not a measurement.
{"material": "amorphous SiO₂/largely crystalline HfO₂ with an oxide layer of 75% Ti and 25% Sn", "family": "dipole layers between amorphous silica and largely crystalline hafnia", "design": {"dopant": "Sn", "codopant": "Ti", "share": 75}, "added_cations_1e14_per_cm2": {"Sn": 1.81, "Ti": 5.44}, "method": "Learned potentials made this structure. NEP89 quenched the two films, and PET-MAD relaxed them, and then, with every mass set to 25 u, melted the middle of the stack at 5000 K, held it at 3200 K for 4.5 ps, cooled it to 1400 K in 9 ps and then to 100 K, and relaxed it. r²SCAN at 500 eV (PAW, Γ point, dipole correction) then relaxed it for up to 12 steps, towards 0.12 eV/Å. Atoms tagged 0 stayed where the potentials put them, and those tagged 2 moved as one body. The undoped stacks' and crystalline oxides' values were calculated beforehand in the DFT code, with the same PAW files. A threshold shift is the vacuum step of a blank, which is the same stack with a layer of HfO₂, less this stack's.", "check_against_measurements": "This method missed its check: for six elements, differences between mean shifts were 0.32 V off, where 0.25 was allowed and predicting no change gives 0.44. That supports a large change's direction, and not its size. The other quantities are unchecked. No measured shift was compared for Sn. Measured with Ti alone, in other stacks: about +0.25 V for 1 nm of its oxide (Maeng et al., Applied Physics Letters 96, 082905, 2010).", "limits": "There is no silicon channel, gate metal or fixed charge, and the layer was put at the interface by hand. The potentials have no explicit long-range electrostatics. PET-MAD's energies favour large dipoles more than r²SCAN's do, so it probably exaggerates differences between layers. The slab's free faces can set its gap. The melt's height is fixed by an assumed volume for each oxide, which the added thickness mostly repeats.", "note": "This is one small glass. Its step scatters from glass to glass by 0.6 to 1.2 V, depending on the layer, so only the mean of many is a prediction. A state's shares are as the DFT code divides it among the atoms, and another division would give other shares.", "zero_of_the_shifts": "The blank only adds HfO₂ to HfO₂, which should shift nothing, yet its vacuum step lies 0.26 ± 0.05 V from that of the stack with no layer, for an unknown cause. So the zero of these shifts is unsure by about that much, and those from the blank were mostly more negative than the measured ones. This layer's mean shift is negative from the blank and positive from the stack with no layer, so the calculation doesn't show which way it moves a threshold.", "threshold_shift_of_all_cells_V": {"mean": -0.15, "standard_error": 0.065, "cells": 123, "mean_from_the_stack_with_no_layer": 0.126}, "r2SCAN": {"vacuum_step_hafnia_less_silica_eV": -1.65, "slab_gap_eV": 3.295, "highest_filled_state_shares": {"O": 0.94, "Si": 0.01, "Hf": 0.05, "Ti": 0.0, "Sn": 0.0}, "lowest_empty_state_shares": {"O": 0.21, "Si": 0.02, "Hf": 0.0, "Ti": 0.77, "Sn": 0.0}, "threshold_shift_V": 0.384, "largest_force_left_eV_per_angstrom": 0.09, "dopants": {"Sn": {"effective_coordination_number": 4.95, "oxygen_bond_angstrom": 2.012, "share_of_its_oxygens_on_Si": 0.22, "share_of_its_oxygens_on_Hf": 0.67}, "Ti": {"effective_coordination_number": 4.05, "oxygen_bond_angstrom": 1.862, "share_of_its_oxygens_on_Si": 0.6, "share_of_its_oxygens_on_Hf": 0.4}}, "Si_O_Si_bridges": 37, "oxygens_on_one_Si": 22, "O_O_bonds": 0}, "structure_from_the_learned_potentials": {"cell_angstrom": [10.5, 10.5, 29.0], "elements": "O O Si O O O O O O Si Si O Si Si Si O O O Si O O O Si O O O Si Si O O Si O O O Si O Si O O Si O O O O O Si O Si O Si Si O O Si Si Si O O O O O Si O O O O Si Si O O O O Hf O O Hf Hf O O Hf O O O Hf O O O O O O O O O Hf O O O Hf Hf O O Hf O Hf O O Hf O Hf O Hf O O O Hf O Hf Hf O O O O O Hf Hf O Hf Hf Hf Hf O O O O O O Hf O O O O Hf O O O O O Ti O Ti O Sn O O Ti O O O O Ti O Ti Ti O O O O Sn", "tags": "011110111000001011111011111000010110111000100010011000110110111011010101211221211111222112112222112221111222212121111222221121121111112211222222111111111111111111111111", "positions_angstrom": [[4.499, 5.243, 8.04], [1.915, 2.742, 9.778], [4.829, 4.096, 12.053], [9.549, 1.931, 15.766], [0.398, 6.048, 18.729], [5.368, 9.921, 7.87], [6.194, 4.967, 12.083], [9.186, 0.159, 10.049], [0.112, 5.76, 10.406], [0.792, 3.009, 8.69], [7.914, 2.068, 6.416], [8.447, 5.785, 8.549], [2.76, 0.124, 5.676], [0.438, 2.083, 5.905], [9.238, 6.481, 9.809], [2.792, 8.955, 5.262], [7.115, 7.872, 12.979], [9.601, 8.046, 9.484], [8.711, 8.19, 13.301], [8.707, 4.915, 15.65], [0.991, 9.584, 10.447], [0.823, 3.657, 5.521], [3.316, 7.679, 12.932], [6.054, 0.927, 9.877], [1.508, 9.682, 15.518], [7.92, 2.088, 11.256], [1.592, 2.261, 11.32], [3.788, 9.513, 8.063], [1.086, 4.467, 7.971], [6.609, 2.054, 5.411], [2.963, 7.455, 6.093], [2.235, 6.478, 12.532], [4.731, 3.863, 5.786], [5.299, 2.615, 11.671], [4.218, 5.813, 9.531], [4.02, 1.155, 5.257], [0.672, 9.541, 16.878], [8.131, 6.497, 10.963], [5.474, 6.725, 9.948], [8.201, 5.135, 7.092], [9.337, 1.757, 5.663], [6.716, 5.608, 6.523], [0.081, 1.744, 11.613], [8.079, 3.522, 7.12], [2.84, 0.066, 7.295], [6.01, 0.874, 8.285], [3.966, 4.656, 10.722], [5.057, 2.26, 5.943], [9.622, 5.495, 6.322], [9.334, 1.703, 10.564], [6.397, 1.501, 11.348], [3.342, 8.028, 7.57], [1.396, 0.926, 5.215], [5.08, 5.308, 6.51], [2.484, 9.946, 10.925], [9.875, 5.706, 14.726], [7.493, 1.018, 7.606], [2.562, 0.982, 11.513], [4.833, 7.304, 12.466], [1.676, 6.366, 6.11], [2.7, 6.407, 9.72], [5.679, 0.474, 14.068], [9.824, 2.796, 9.434], [4.261, 6.503, 5.712], [3.465, 9.699, 9.656], [8.801, 9.136, 14.574], [0.707, 5.04, 6.459], [9.913, 9.274, 10.517], [0.707, 1.94, 7.487], [9.305, 6.693, 13.6], [5.08, 1.998, 7.556], [6.172, 0.378, 12.504], [9.102, 4.744, 22.246], [5.614, 9.92, 20.184], [7.361, 8.916, 18.457], [3.851, 2.158, 23.351], [7.351, 2.158, 23.353], [1.128, 8.19, 17.765], [5.6, 6.107, 23.726], [3.168, 0.183, 16.095], [2.147, 4.893, 20.258], [5.194, 7.432, 19.441], [9.163, 7.71, 20.108], [7.78, 9.38, 16.3], [0.347, 8.881, 21.97], [9.103, 3.302, 23.775], [3.85, 8.88, 21.967], [2.66, 7.466, 19.829], [1.781, 2.349, 19.923], [3.855, 6.158, 21.767], [9.092, 4.401, 20.13], [6.18, 9.63, 14.878], [7.345, 8.879, 21.968], [9.095, 9.993, 22.253], [7.349, 6.16, 21.767], [9.096, 0.858, 23.725], [1.305, 0.355, 17.671], [0.622, 7.768, 19.832], [5.598, 9.996, 22.256], [7.355, 3.63, 21.959], [2.1, 3.3, 23.769], [0.51, 0.853, 19.472], [6.186, 2.171, 19.47], [7.289, 3.922, 19.381], [9.595, 9.603, 17.069], [0.351, 6.161, 21.766], [5.603, 4.746, 22.244], [5.599, 0.862, 23.732], [0.347, 7.403, 23.356], [9.136, 0.071, 20.04], [3.849, 7.404, 23.356], [7.734, 3.32, 17.452], [9.095, 8.548, 23.78], [5.672, 4.826, 20.178], [0.542, 4.069, 19.37], [1.707, 9.735, 20.106], [7.276, 7.339, 19.622], [0.349, 2.157, 23.35], [2.098, 6.104, 23.722], [3.853, 3.628, 21.957], [2.099, 0.858, 23.723], [0.347, 0.91, 21.766], [6.969, 7.571, 16.104], [7.218, 0.28, 19.369], [7.345, 7.404, 23.357], [3.927, 9.263, 17.23], [3.305, 3.914, 16.739], [2.098, 9.992, 22.251], [3.849, 9.077, 19.189], [3.866, 5.815, 19.552], [3.677, 0.589, 19.0], [10.002, 2.438, 18.546], [5.445, 4.18, 16.592], [1.066, 4.152, 17.343], [3.856, 0.91, 21.768], [2.098, 8.547, 23.778], [3.906, 2.177, 19.899], [2.366, 2.804, 15.229], [7.346, 0.91, 21.769], [0.351, 3.63, 21.955], [5.596, 8.551, 23.785], [2.102, 4.744, 22.244], [9.099, 6.106, 23.724], [5.601, 3.304, 23.771], [0.272, 4.503, 14.189], [7.354, 5.782, 18.335], [4.189, 1.919, 16.783], [1.816, 5.492, 11.042], [3.794, 3.76, 18.727], [5.623, 7.704, 14.36], [1.744, 3.713, 12.054], [6.161, 2.252, 16.6], [2.5, 5.336, 15.447], [3.744, 7.971, 14.473], [6.432, 6.646, 11.545], [0.159, 6.613, 15.821], [9.439, 8.845, 12.004], [5.784, 5.983, 14.689], [3.918, 4.166, 13.344], [2.149, 4.147, 14.094], [7.031, 0.605, 17.337], [1.386, 6.262, 17.095], [9.633, 3.21, 16.727], [4.093, 0.439, 14.367], [2.848, 9.002, 12.163], [6.407, 1.782, 14.709], [3.185, 5.948, 17.658], [6.894, 5.579, 16.308]]}, "structure_after_r2SCAN": {"cell_angstrom": [10.5, 10.5, 29.0], "elements": "O O Si O O O O O O Si Si O Si Si Si O O O Si O O O Si O O O Si Si O O Si O O O Si O Si O O Si O O O O O Si O Si O Si Si O O Si Si Si O O O O O Si O O O O Si Si O O O O Hf O O Hf Hf O O Hf O O O Hf O O O O O O O O O Hf O O O Hf Hf O O Hf O Hf O O Hf O Hf O Hf O O O Hf O Hf Hf O O O O O Hf Hf O Hf Hf Hf Hf O O O O O O Hf O O O O Hf O O O O O Ti O Ti O Sn O O Ti O O O O Ti O Ti Ti O O O O Sn", "tags": "011110111000001011111011111000010110111000100010011000110110111011010101211221211111222112112222112221111222212121111222221121121111112211222222111111111111111111111111", "positions_angstrom": [[4.499, 5.243, 8.04], [1.938, 2.752, 9.757], [4.907, 4.153, 12.014], [9.864, 2.2, 15.722], [0.661, 6.36, 18.65], [5.368, 9.921, 7.87], [6.23, 5.08, 12.049], [9.234, 0.207, 9.978], [0.142, 5.794, 10.394], [0.792, 3.009, 8.69], [7.914, 2.068, 6.416], [8.447, 5.785, 8.549], [2.76, 0.124, 5.676], [0.438, 2.083, 5.905], [9.274, 6.516, 9.773], [2.792, 8.955, 5.262], [7.194, 8.023, 12.898], [9.656, 8.072, 9.413], [8.794, 8.304, 13.216], [8.943, 5.161, 15.623], [1.044, 9.648, 10.345], [0.823, 3.657, 5.521], [3.376, 7.745, 12.915], [6.086, 0.936, 9.87], [1.663, 9.999, 15.394], [7.983, 2.144, 11.216], [1.651, 2.28, 11.304], [3.788, 9.513, 8.063], [1.086, 4.467, 7.971], [6.609, 2.054, 5.411], [2.963, 7.455, 6.093], [2.343, 6.499, 12.515], [4.731, 3.863, 5.786], [5.387, 2.688, 11.604], [4.243, 5.845, 9.516], [4.02, 1.155, 5.257], [0.839, 9.832, 16.755], [8.18, 6.589, 10.935], [5.481, 6.784, 9.92], [8.201, 5.135, 7.092], [9.337, 1.757, 5.663], [6.716, 5.608, 6.523], [0.135, 1.77, 11.584], [8.079, 3.522, 7.12], [2.84, 0.066, 7.295], [6.01, 0.874, 8.285], [4.003, 4.699, 10.715], [5.057, 2.26, 5.943], [9.622, 5.495, 6.322], [9.386, 1.732, 10.54], [6.471, 1.561, 11.301], [3.342, 8.028, 7.57], [1.396, 0.926, 5.215], [5.08, 5.308, 6.51], [2.516, 9.972, 10.902], [10.087, 5.9, 14.642], [7.493, 1.018, 7.606], [2.62, 1.004, 11.483], [4.904, 7.489, 12.41], [1.676, 6.366, 6.11], [2.718, 6.426, 9.711], [5.838, 0.649, 14.026], [9.837, 2.845, 9.426], [4.261, 6.503, 5.712], [3.52, 9.689, 9.665], [8.91, 9.249, 14.489], [0.707, 5.04, 6.459], [9.972, 9.321, 10.418], [0.707, 1.94, 7.487], [9.423, 6.819, 13.518], [5.08, 1.998, 7.556], [6.3, 0.463, 12.475], [9.376, 5.095, 22.143], [5.874, 10.244, 20.079], [7.62, 9.19, 18.387], [4.125, 2.508, 23.249], [7.625, 2.509, 23.251], [1.297, 8.486, 17.644], [5.874, 6.457, 23.624], [3.247, 0.619, 15.967], [2.42, 5.234, 20.161], [5.439, 7.762, 19.282], [9.404, 7.99, 20.016], [7.93, 9.591, 16.219], [0.621, 9.232, 21.867], [9.377, 3.653, 23.673], [4.124, 9.231, 21.864], [2.906, 7.794, 19.678], [2.041, 2.69, 19.835], [4.128, 6.509, 21.665], [9.344, 4.746, 20.04], [6.29, 9.8, 14.841], [7.619, 9.23, 21.866], [9.369, 10.344, 22.15], [7.622, 6.511, 21.665], [9.37, 1.209, 23.623], [1.464, 0.645, 17.574], [0.857, 8.097, 19.717], [5.872, 10.347, 22.153], [7.629, 3.981, 21.857], [2.374, 3.65, 23.667], [0.774, 1.184, 19.391], [6.44, 2.474, 19.386], [7.553, 4.21, 19.292], [9.761, 9.878, 16.918], [0.625, 6.511, 21.664], [5.877, 5.097, 22.142], [5.873, 1.212, 23.63], [0.621, 7.754, 23.253], [9.416, 0.355, 19.951], [4.123, 7.755, 23.253], [7.983, 3.544, 17.38], [9.369, 8.899, 23.678], [5.955, 5.172, 20.071], [0.798, 4.393, 19.311], [1.984, 10.067, 20.006], [7.524, 7.592, 19.519], [0.623, 2.508, 23.247], [2.372, 6.455, 23.62], [4.127, 3.979, 21.855], [2.373, 1.208, 23.62], [0.621, 1.26, 21.664], [7.049, 7.801, 16.084], [7.486, 0.56, 19.271], [7.619, 7.755, 23.254], [4.051, 9.683, 17.114], [3.578, 4.157, 16.662], [2.372, 10.342, 22.148], [4.078, 9.434, 19.052], [4.12, 6.163, 19.422], [3.911, 0.945, 18.954], [10.236, 2.759, 18.515], [5.709, 4.432, 16.493], [1.283, 4.455, 17.284], [4.13, 1.26, 21.666], [2.372, 8.898, 23.676], [4.185, 2.527, 19.829], [2.504, 2.847, 15.317], [7.62, 1.261, 21.667], [0.625, 3.98, 21.853], [5.87, 8.902, 23.682], [2.376, 5.094, 22.142], [9.373, 6.457, 23.622], [5.875, 3.655, 23.668], [0.439, 4.648, 14.137], [7.616, 6.043, 18.219], [4.47, 2.212, 16.727], [1.851, 5.528, 11.036], [4.059, 4.103, 18.636], [5.725, 7.893, 14.302], [1.83, 3.721, 12.048], [6.425, 2.5, 16.506], [2.718, 5.425, 15.307], [3.834, 8.02, 14.451], [6.474, 6.755, 11.495], [0.436, 6.833, 15.662], [9.53, 8.935, 11.922], [6.024, 6.174, 14.574], [4.038, 4.152, 13.343], [2.277, 4.151, 14.076], [7.254, 0.853, 17.251], [1.618, 6.522, 17.0], [9.89, 3.484, 16.681], [4.251, 0.707, 14.278], [2.804, 9.038, 12.17], [6.638, 1.933, 14.639], [3.416, 6.236, 17.497], [7.127, 5.832, 16.208]]}, "run_times": ["melt and quench of 2 cells with the learned potential PET-MAD, 64 runs (168 atoms): 2,200 to 5,316 s each on 4 vCPUs (AMD EPYC, Intel Xeon).", "r²SCAN relaxation, 128 runs (168 atoms): 105 to 1,274 s each on 16 vCPUs (AMD EPYC, Intel Xeon).", "HSE06 single point, 4 runs (168 atoms): 670 to 1,073 s each on 16 vCPUs (AMD EPYC, Intel Xeon)."]}